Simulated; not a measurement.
{"formula": "Na3CoO2", "space_group": "P4_2/mnm", "property": "band gap and magnetic moments under pressure", "method": {"name": "r²SCAN, from cells of slightly less and more volume with the shape and atoms relaxed, at 0 K", "program": "dft", "known_error": "In our tests of r²SCAN on nine mostly stiff crystals without moments, the gap's dE/d ln V was on average 1.0 eV from the measured one and its dE/dP 7 meV per GPa, though a soft crystal's error per GPa can be many times that, and those tests say nothing of a magnet's slopes."}, "notes": ["The remaining notes are on the crystal's structure and ground state.", "r²SCAN can choose the wrong magnetic order, or give one to a crystal that really has none.", "r²SCAN puts the magnetic metals Cr, Fe and Co too low in energy beside many of their compounds, so this crystal's energy above the hull may be too high."], "caution": "Some of these results are doubtful; see the notes after them.", "structure": {"cell": {"a": 9.319, "c": 4.62}, "sites": [["Na", "4f", 0.1409, 0.1409, 0], ["Na", "8i", 0.1577, 0.4729, 0], ["Co", "4g", 0.1781, 0.8219, 0], ["O", "8i", 0.0404, 0.6939, 0]], "relaxed_in": "r²SCAN", "starting_structure": "a calculated one from the Materials Project"}, "values": {"gap_slope_with_pressure_meV_per_GPa": 12.7, "gap_slope_with_log_volume_eV": -0.55, "least_direct_gap_slope_with_log_volume_eV": -0.55, "log_moment_slope_with_log_volume": 0.05, "hydrostatic_bulk_modulus_GPa": 43.6}, "ground_state": {"method": "r²SCAN", "program": "dft", "energy_above_hull_meV_per_atom": 2, "band_gap_eV": 1.33, "magnetic_order": "antiferromagnetic"}, "notes_on_the_results": {"notes": ["With 2% less and more volume (steps of 0.02 in ln V), and the shape and atoms relaxed, in the same magnetic order, the pressure changes by +0.91 and −0.83 GPa, which is a bulk modulus of 43.6 GPa. Each 1% of volume changes a by 0.31% and c by 0.38%.", "The r²SCAN gap changes by +12 meV when squeezed and by −10 meV when stretched, so dE/d ln V is −0.55 eV and dE/dP is 12.7 meV per GPa.", "The gap stays direct, so the least direct gap has nearly the same slope.", "The integral of the spin density's size, which is 0.40 μB per atom, changes by −0.10% when squeezed and by +0.10% when stretched, so d ln m/d ln V is 0.05.", "A slope of under 1 eV in the volume is within the method's error, so even its sign is unsure.", "The remaining notes are on the crystal's structure and ground state.", "Learned potentials relaxed some other structures of this formula and put them higher, and DFT didn't calculate them, so one may still be lower.", "Without a U, the gap in r²SCAN of a compound with moments on an open d shell can be several times too narrow."]}, "run_times": {"this_property": ["r²SCAN relaxation in a fixed cell, 5 runs (48 atoms, 45 k-points, spin-polarised): from 46 s (1 step) to 80 s (4 steps) on 16 vCPUs (AMD EPYC), summing to 5.2 min.", "r²SCAN single point with band energies, 3 runs (48 atoms, 45 k-points, bands at 9 k-points, spin-polarised): 47 s each on 16 vCPUs (AMD EPYC), summing to 2.4 min.", "Together these used 2.0 vCPU-hours."]}}